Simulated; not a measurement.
{"formula": "Cd2SnGeP4", "space_group": "I-4", "property": "point defect", "of": {"defect": "Sb on Ge's site"}, "method": {"name": "HSE06 supercell at one k-point, with the atoms held where r²SCAN left them after a search in PBEsol, and corrected for its size", "program": "VASP 6.6.1, with our DFT code for the band gap and the permittivities, and pydefect 0.10.1 for the correction", "known_error": "Twenty donors' levels were 0.13 eV from measured ones on average, but the eight deeper than 0.1 eV were 0.3 off and the worst 1.2."}, "notes": ["Charges from +1 to −1 were calculated, in a supercell of 48 atoms whose images lie 10.8 Å apart. There, at one mean-value k-point, away from Γ, VASP relaxed eleven defect structures with PBEsol, and then, with r²SCAN, the best at each charge that the defect held. A relaxation stops, often at its first step in the second functional, once it is predicted to gain under 4 meV more in the first or 8 meV in the second, and that gain is counted. One that runs out of steps may have up to 50 meV left. The size correction (after Kumagai and Oba) uses a static permittivity of 13.4.", "VASP then ran HSE06 on three of the defect's structures and on the perfect cell, with the atoms held. Those are the states that were stable in r²SCAN or might become so, and the hybrid hasn't tested any other charge. The valence-band top is the perfect cell's highest level, moved by r²SCAN's step from its k-point to the true top, and the gap of 1.4 eV is HSE06's by our DFT code. These values leave out spin–orbit coupling, which hardly changes the ground state's gap.", "Only the nearest neighbours are listed, so longer bonds may be left out."], "caution": "Some of these results are doubtful; see the notes after them.", "values": {"host_band_gap_eV": 1.4, "stable_charges": [1, 0], "further_charges_may_be_stable": true, "transition_levels": [{"charges": "+1/0", "above_valence_band_eV": null, "below_conduction_band_eV": null}]}, "structure": {"cell": {"a": 5.845, "c": 11.227}, "sites": [["Cd", "2a", 0, 0, 0], ["Cd", "2c", 0, 0.5, 0.25], ["Sn", "2b", 0, 0, 0.5], ["Ge", "2d", 0, 0.5, 0.75], ["P", "8g", 0.2293, 0.2649, 0.6309]], "relaxed_in": "r²SCAN", "starting_structure": "a calculated one from the Open Quantum Materials Database"}, "ground_state": {"method": "r²SCAN", "program": "our DFT code", "energy_above_hull_meV_per_atom": 4, "magnetic_order": "none"}, "notes_on_the_results": {"notes": ["As the Fermi level rises through the gap, the defect's charge goes from +1 to 0. (+1/0) isn't settled: at a charge of 0, the search for a trapped electron found only one that has at most a quarter of its orbital on any one atom, and whose depth this method can't give. It isn't known whether the defect can turn negative.", "Counting from the valence-band top, the study from r²SCAN's energies, in the same gap, has (+1/0) at 1.36 eV.", "At a charge of +1, it has 4 P at 2.49 Å, where Ge had 4 P at 2.34 Å.", "These further numbers aren't settled. By HSE06's own states, at +1, 0 and −1, (+1/0) lies 0.12 eV inside the conduction band.", "The remaining notes are on the crystal's structure and ground state.", "At its size, the gap in r²SCAN is typically 20 to 40% too narrow, by our tests, and can be under half the real one."]}, "run_times": {"this_property": ["Our DFT code, r²SCAN single point (8 atoms, 4×4×4 k-mesh): 6 s on 4 vCPUs (Intel Xeon 6975P-C).", "Our DFT code, HSE06 single point with band energies (8 atoms, 75 k-points, bands at 3 k-points): 63 s on 16 vCPUs (AMD EPYC).", "Our DFT code, r²SCAN single point with band energies (8 atoms, 5×5×5 k-mesh, bands at 4 k-points): 11 s on 4 vCPUs (AMD EPYC).", "Our DFT code, r²SCAN DFPT Γ-point phonons, permittivity and Born charges with their ground state (8 atoms, 128 k-points, further k-points of its own for the field's response): 97 s on 16 vCPUs (AMD EPYC).", "pydefect, finite-size charge corrections, 17 runs: 2 to 3 s each on 4 vCPUs, summing to 37 s.", "Its runs, timed or not, include those on the perfect crystal, and the semilocal search for the defect's structures."]}}